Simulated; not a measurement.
{"formula": "LaCuSnSe2S", "space_group": "Cmcm", "property": "orbital make-up of the electronic states", "method": {"name": "r²SCAN, with Löwdin's projections of the states", "program": "our DFT code", "known_error": "In our tests on 61 crystals, our DFT code and VASP agreed within 0.05 eV on a centre and 1 point on a share nine times in ten, but another choice of orbitals often changes a share by 10 to 60% of itself, and typically moves a centre by 0.1 eV, or by 0.3 for an early metal's d and 0.7 for a metal's p."}, "notes": ["Our DFT code projects the states on free atoms' orbitals, made orthogonal by Löwdin's method, and our own script averages over energy, so counts and shares are approximate.", "A shell's centre is the mean energy of the middle 80% of its filled states, over all its element's atoms, and its marks are the means around their 10% and 90% points. Its count includes its share of the bonds, so a formally empty shell has one too.", "Energies are from the valence-band top, and states are counted down to −12 eV, or −17 for La 5d, Sn 5s, Sn 5p, Se 4p and S 3p. A shell may have gaps between its marks, so its centre is a mean and needn't be a level. Weight in a distant band can pull a mark far out, and the centre too.", "The shares of the highest filled and the lowest empty state are means over any states that are degenerate with them. Those within 0.3 eV can differ, since a flatter band nearby can outweigh that state.", "The rest of the states lies in shells that aren't named, such as most elements' outer s, or in no orbital, as between the atoms. Most metals' empty p shells aren't projected on, so their neighbours' counts and shares take in part of that weight.", "The d shell of La is wide enough to take in part of the neighbours' states, so its weight in the filled states can be too high.", "The f shell of La is empty in the free atom, so its count is mixed in from other states, and its weight in the filled states depends much on the projection.", "r²SCAN puts the empty f levels of La too low, so their share of the lowest empty states can be too high.", "These states are calculated without spin–orbit coupling, which would split Se 4p and Sn 5p.", "The remaining notes are on the crystal's structure and ground state.", "r²SCAN puts Cu's and Ag's filled d levels too high, so such a compound's gap is typically 0.6 to 1.1 eV too narrow, and can close."], "structure": {"cell": {"a": 4.076, "b": 13.313, "c": 10.915}, "sites": [["La", "4a", 0, 0, 0], ["Cu", "4c", 0, 0.4748, 0.25], ["Sn", "4c", 0, 0.7529, 0.25], ["Se", "8f", 0, 0.3504, 0.0823], ["S", "4c", 0, 0.0709, 0.25]], "relaxed_in": "r²SCAN", "starting_structure": "a calculated one from the Open Quantum Materials Database"}, "values": {"filled_shells": {"La 5d": {"electrons_per_atom": 1.9, "centre_eV": null, "lower_mark_eV": null, "upper_mark_eV": -0.9}, "La 4f": {"electrons_per_atom": 0.2, "centre_eV": -1.56, "lower_mark_eV": -3.7, "upper_mark_eV": -0.4}, "Cu 3d": {"electrons_per_atom": 9.7, "centre_eV": -1.91, "lower_mark_eV": -3.3, "upper_mark_eV": -0.7}, "Sn 5s": {"electrons_per_atom": 1.9, "centre_eV": -5.89, "lower_mark_eV": -7.8, "upper_mark_eV": -1.3}, "Sn 5p": {"electrons_per_atom": 1.5, "centre_eV": null, "lower_mark_eV": null, "upper_mark_eV": -1.5}, "Se 4p": {"electrons_per_atom": 4.6, "centre_eV": -2.62, "lower_mark_eV": -4.9, "upper_mark_eV": -0.8}, "S 3p": {"electrons_per_atom": 4.8, "centre_eV": -2.98, "lower_mark_eV": -4.9, "upper_mark_eV": -0.7}}, "shares_within_0.3_eV_of_the_valence_band_top_percent": {"Cu 3d": 32, "Se 4p": 26, "S 3p": 26, "Sn 5s": 6, "La 5d": 3, "La 4f": 3, "Sn 5p": 1, "the rest": 3}, "shares_within_0.3_eV_of_the_conduction_band_bottom_percent": {"La 5d": 53, "Sn 5p": 17, "Se 4p": 11, "La 4f": 4, "Cu 3d": 3, "S 3p": 2, "the rest": 11}, "shares_of_the_highest_filled_state_percent": {"Cu 3d": 33, "S 3p": 30, "Se 4p": 23, "Sn 5s": 9, "La 4f": 2, "the rest": 3}, "shares_of_the_lowest_empty_state_percent": {"La 5d": 66, "Se 4p": 10, "Sn 5p": 6, "Cu 3d": 5, "S 3p": 3, "the rest": 9}}, "ground_state": {"method": "r²SCAN", "program": "our DFT code", "energy_above_hull_meV_per_atom": 120, "magnetic_order": "none"}, "notes_on_the_results": {"notes": ["Part of La 5d lies far down, among the s bands, which pull its lower mark down to −12.0 eV, and can pull its centre too, which comes out at −3.66 eV, so neither is given as a value.", "Part of Sn 5p lies far down, among the s bands, which pull its lower mark down to −11.6 eV, and can pull its centre too, which comes out at −4.12 eV, so neither is given as a value."]}, "run_times": {"this_property": ["Our DFT code, r²SCAN single point with density of states (12 atoms, 147 k-points, 980-point k-mesh for the density of states): 53 s on 16 vCPUs (AMD EPYC)."]}}